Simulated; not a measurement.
{"formula": "Eu2(C2O4)(HPO3)2·4H2O", "space_group": "P-1", "property": "band gap", "method": {"name": "HSE06, without phonons or spin–orbit coupling", "program": "dft", "known_error": "We have no test on trivalent europium, whose empty 4f level may set the gap, and in our tests on three chalcogenides of divalent europium, whose gaps start from 4f levels, HSE06 was 1 to 1.5 eV narrower than the measured gap."}, "notes": ["The least direct gap is taken within one spin.", "HSE06 with spin–orbit coupling isn't set up here for magnets.", "Spin–orbit coupling, which is left out, splits a partly filled f shell, and may change this gap markedly.", "Coordinates of k are in the reciprocal axes of the conventional cell.", "The remaining notes are on the crystal's structure and ground state.", "r²SCAN puts Eu's filled 4f levels too high, which narrows the gap of a compound of divalent Eu or closes it, and its volume can be 5% too small. It also binds trivalent Eu too weakly, by about 0.6 eV for each Eu atom beyond its usual error, in our test against measurement.", "r²SCAN can choose the wrong magnetic order, or give one to a crystal that really has none."], "caution": "The crystal's structure or ground state is in some doubt; see the notes after the results.", "values": {"band_gap_eV": 3.27, "gap_type": "indirect, but nearly direct", "valence_top_at": "zone-boundary point k = (0.5, 0, 0)", "conduction_bottom_at": "zone-boundary point k = (0, 0.5, −0.5)", "least_direct_gap_eV": 3.29, "least_direct_gap_at": "zone-boundary point k = (0.5, −0.5, 0)", "band_gap_with_spin_orbit_eV": null}, "structure": {"cell": {"a": 6.562, "b": 6.962, "c": 7.596, "alpha": 110.26, "beta": 94.99, "gamma": 90.3}, "sites": [["Eu", "2i", 0.129, 0.2217, 0.4356], ["H", "2i", 0.1775, 0.5174, 0.8258], ["H", "2i", 0.2855, 0.3292, 0.8654], ["H", "2i", 0.3849, 0.7084, 0.2947], ["H", "2i", 0.5552, 0.1604, 0.9413], ["H", "2i", 0.5356, 0.7606, 0.8668], ["C", "2i", 0.0712, 0.9127, -0.0005], ["P", "2i", 0.328, 0.742, 0.4755], ["O", "2i", 0.0686, 0.7642, 0.8472], ["O", "2i", 0.1791, 0.932, 0.149], ["O", "2i", 0.1787, 0.5673, 0.4641], ["O", "2i", 0.1999, 0.936, 0.5339], ["O", "2i", 0.2053, 0.3722, 0.7708], ["O", "2i", 0.4349, 0.2215, 1.0008], ["O", "2i", 0.4775, 0.2385, 0.3951]], "relaxed_in": "r²SCAN", "starting_structure": "a measured one from the Crystallography Open Database"}, "ground_state": {"method": "r²SCAN", "program": "dft", "energy_above_hull_meV_per_atom": 108, "band_gap_eV": 0.55, "magnetic_order": "ferromagnetic", "kind_of_order_is_decided_in_this_method": false}, "notes_on_the_results": {"notes": ["Both edges belong to the majority spin.", "The remaining notes are on the crystal's structure and ground state.", "Its Eu has a moment of about 6 μB, which marks it as trivalent, or nearly so. The real trivalent ion has no moment in its ground state, since its orbital moment, which is left out here, cancels its spin. r²SCAN also puts its one empty majority-spin 4f level at or just above the Fermi level, which closes any real gap or makes it far too narrow.", "The magnetic order is undecided, since the lowest states are too close to rank with confidence.", "The gap depends on the order: in r²SCAN and on the same k-points, another state, with opposed spins and no net moment, has a gap that is 0.07 eV wider."]}, "run_times": {"this_property": ["HSE06 single point with band energies (30 atoms, 24 k-points, bands at 6 k-points, spin-polarised): 97 s on 16 vCPUs (AMD EPYC)."]}}